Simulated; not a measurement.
{"formula": "ScMnRu", "space_group": "Imma", "property": "Bader charges", "method": {"name": "r²SCAN, with Bader's analysis of the density", "program": "our DFT code", "known_error": "In our tests on over 100 crystals, our DFT code's and VASP's mean charges of an element differed by 0.01 e in the median, and by about 0.3 e at most, in perchlorates, where our DFT code's match a calculation with all the electrons."}, "notes": ["A Bader charge is not an oxidation state: in a salt it's usually smaller, and in an alloy it also counts how the atoms share the space.", "Our own script averages the atoms' charges, and gives any maximum of the density on a bond between two like atoms of a non-metal or metalloid to those atoms.", "Electrons between the atoms, as in an electride, count as an atom's unless the density has a maximum there.", "The remaining notes are on the crystal's structure and ground state.", "r²SCAN can give a metal moments that are too large, or that the real one lacks, and can choose the wrong order.", "r²SCAN's large moments on Mn made several metals' volumes over 5% too large in our tests."], "structure": {"cell": {"a": 5.005, "b": 5.245, "c": 7.39}, "sites": [["Sc", "4e", 0, 0.25, 0.6262], ["Mn", "4c", 0.25, 0.25, 0.25], ["Ru", "4a", 0, 0, 0]], "relaxed_in": "r²SCAN", "starting_structure": "a calculated one from the Alexandria database"}, "values": {"mean_charges_e": {"Sc": 1.52, "Mn": -0.09, "Ru": -1.43}, "mean_basin_volumes_Å3": {"Sc": 11.2, "Mn": 15.1, "Ru": 22.2}}, "ground_state": {"method": "r²SCAN", "program": "our DFT code", "energy_above_hull_meV_per_atom": 6, "magnetic_order": "antiferromagnetic"}, "run_times": {"this_property": ["Our DFT code, r²SCAN single point with Bader charges (6 atoms, 10×10×10 k-mesh, spin-polarised): 37 s on 16 vCPUs (AMD EPYC)."]}}